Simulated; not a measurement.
{"formula": "CdAs2", "space_group": "I4_122", "property": "second-order optical susceptibility", "method": {"name": "the symmetry of the structure as r²SCAN+rVV10 relaxed it, within 0.03 Å", "program": "dft", "known_error": "It is exact for that structure, but the relaxation can lose a weak distortion, and can't find one that the starting structure's symmetry forbids."}, "notes": ["It is zero at low frequency, since the point group allows only d₁₄ = −d₂₅, which Kleinman's symmetry forbids there. At higher frequencies d₁₄ needn't be zero."], "caution": "The crystal's structure or ground state is in some doubt; see the notes after the results.", "structure": {"cell": {"a": 7.98, "c": 4.693}, "sites": [["Cd", "4a", 0, 0, 0], ["As", "8f", 0.4397, 0.25, 0.125]], "relaxed_in": "r²SCAN+rVV10", "starting_structure": "a calculated one from the Materials Project"}, "values": {"powder_d_pm_per_V": 0.0, "largest_d_with_pump_and_harmonic_polarised_alike_pm_per_V": 0.0}, "ground_state": {"method": "r²SCAN+rVV10", "program": "dft", "energy_above_hull_meV_per_atom": 0, "magnetic_order": "none"}, "notes_on_the_results": {"notes": ["The remaining notes are on the crystal's structure and ground state.", "At its size, the gap in r²SCAN+rVV10 is typically 20 to 40% too narrow, by our tests, and can be under half the real one."]}}